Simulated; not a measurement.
{"formula": "FePd3", "space_group": "Pm-3m", "property": "relaxed structure and ground state", "method": {"name": "rev-vdW-DF2", "program": "VASP 6.6.1", "in_general": "The crystal is relaxed with density functional theory in VASP, a plane-wave PAW code, using rev-vdW-DF2, a nonlocal van der Waals functional, with spin. DFT starts from a learned potential's guess (PET-MAD or PET-OMat) where that lies near the starting structure, and from the starting structure too where the guess goes far. A few collinear magnetic orders are tried wherever a moment survives, and the relaxation keeps the starting symmetry unless such an order lowers it. All this is at 0 K, for perfectly ordered crystals, without zero-point energy, spin–orbit coupling or a Hubbard U. VASP gives the energies, forces and stresses, and our own optimiser moves the atoms and the cell, with the stress corrected for the finite cutoff.", "caveats": ["This functional's exchange is a GGA's, which makes a magnetic insulator's gap far too narrow, or closes it. In our test rev-vdW-DF2 gave NiCl₂ 1.0 eV, where HSE06 gave 4.2."]}, "notes": ["This functional's exchange is a GGA's, which makes a magnetic insulator's gap far too narrow, or closes it. In our test rev-vdW-DF2 gave NiCl₂ 1.0 eV, where HSE06 gave 4.2."], "structure": {"cell": {"a": 3.861}, "sites": [["Fe", "1a", 0, 0, 0], ["Pd", "3c", 0, 0.5, 0.5]], "relaxed_in": "rev-vdW-DF2", "starting_structure": "a calculated one from the Materials Project", "before_relaxation": {"space_group": "Pm-3m", "cell": {"a": 3.865}, "sites": [["Fe", "1a", 0, 0, 0], ["Pd", "3c", 0, 0.5, 0.5]]}}, "values": {"volume_Å3_per_atom": 14.39, "density_g_per_cm3": 10.82, "formation_energy_eV_per_atom": -0.092, "band_gap_eV": 0.0, "magnetic_order": "ferromagnetic", "net_spin_moment_μB_per_formula_unit": 4.28, "largest_atomic_spin_moment_μB": 3.3}, "notes_on_the_results": {"notes": ["Relaxed FePd₃: space group Pm-3m, 4 atoms in the primitive cell, 14.39 Å³ per atom, 10.82 g/cm³", "Neighbours: Fe has 12 Pd at 2.73 Å [cuboctahedron]. Pd has 4 Fe at 2.73 Å and 8 Pd at 2.73 Å [cuboctahedron]. The shortest Fe–Fe distance is 3.86 Å.", "Formation energy: −0.092 eV per atom, from ferromagnetic bcc Fe (space group Im-3m) and fcc Pd (space group Fm-3m, ferromagnetic in rev-vdW-DF2, unlike the real metal).", "Magnetism: ferromagnetic, with a net moment of 4.28 μB per formula unit (μ₀M = 0.867 T). The moments within atomic spheres, whose radii are about 0.4 of each atom's shortest bond and so grow with it, are Fe 3.30, Pd 0.35 μB.", "This is the lowest state found from seven collinear starts. On the structure relaxed from parallel spins, rougher runs with fewer k-points give the states these energies in meV per Fe, by the share of Fe–Fe pairs that are opposed: parallel, 0; 1/3 at 3.86 Å, +20; 2/3 at 3.86 Å, +55; 1/6 at 3.86 Å, +56; all at 3.86 Å, +109. With each relaxed and with the full k-points, the best other state lies 45 meV per Fe higher. The list leaves out the state without moments, which lies at +1360.", "Band gap (rev-vdW-DF2): none, so it is a metal. The density of states at the Fermi level, averaged over about 0.1 eV, is 0.72 per eV per atom. Its spin polarisation is 49%, in favour of the minority spin."]}, "run_times": {"this_calculation": ["VASP, rev-vdW-DF2 single point, 12 runs: from 21 s (4 atoms, 5×5×5 k-mesh, spin-polarised, light settings) to 13 min (8 atoms, 384 k-points, spin-polarised) on 16 vCPUs, summing to 38 min.", "VASP, rev-vdW-DF2 single point (16 atoms, 128 k-points, spin-polarised, light settings): 4.2 min on 32 vCPUs (Intel Xeon).", "The learned potential PET-OMat, finite-difference Hessian to precondition DFT's relaxation, 3 runs: from 9 s to 13 s (both of those: 4 atoms) on 4 vCPUs (AMD EPYC), summing to 31 s.", "VASP, rev-vdW-DF2 relaxation, 4 runs (spin-polarised): from 3.6 min (4 atoms, 2,048 k-points, 3 steps) to 17 min (8 atoms, 192 k-points, 3 steps) on 16 vCPUs, summing to 32 min.", "VASP, rev-vdW-DF2 single point with band energies (4 atoms, 2,048 k-points, bands at 85 k-points, spin-polarised): 2.0 min on 16 vCPUs (AMD EPYC).", "Together these used 21 vCPU-hours."]}}